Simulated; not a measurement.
{"formula": "Pt3Te2", "space_group": "C2/c", "property": "orbital make-up of the electronic states", "method": {"name": "r²SCAN, with Löwdin's projections of the states", "program": "our DFT code", "known_error": "In our tests on 61 crystals, our DFT code and VASP agreed within 0.05 eV on a centre and 1 point on a share nine times in ten, but another choice of orbitals often changes a share by 10 to 60% of itself, and typically moves a centre by 0.1 eV, or by 0.3 for an early metal's d and 0.7 for a metal's p."}, "notes": ["Our DFT code projects the states on free atoms' orbitals, made orthogonal by Löwdin's method, and our own script averages over energy, so counts and shares are approximate.", "A shell's centre is the mean energy of the middle 80% of its filled states, over all its element's atoms, and its marks are the means around their 10% and 90% points. Its count includes its share of the bonds, so a formally empty shell has one too.", "Energies are from the Fermi level, and states are counted down to −12 eV, or −17 for Te 5s and Te 5p. A shell may have gaps between its marks, so its centre is a mean and needn't be a level. Weight in a distant band can pull a mark far out, and the centre too.", "Densities of states are of both spins, and are converged to about 5%, except beside narrow peaks and in dips. Those at the Fermi level are averaged over about 0.1 eV, so beside a steep edge they take in its tail.", "The rest of the states lies in shells that aren't named, such as most elements' outer s, or in no orbital, as between the atoms. Most metals' empty p shells aren't projected on, so their neighbours' counts and shares take in part of that weight.", "These states are calculated without spin–orbit coupling, which would split Pt 5d and Te 5p."], "caution": "The crystal's structure or ground state is in some doubt; see the notes after the results.", "values": {"filled_shells": {"Pt 5d": {"electrons_per_atom": 9.0, "centre_eV": -3.42, "lower_mark_eV": -5.7, "upper_mark_eV": -1.5}, "Te 5s": {"electrons_per_atom": 1.8, "centre_eV": -12.37, "lower_mark_eV": -13.7, "upper_mark_eV": -4.9}, "Te 5p": {"electrons_per_atom": 4.0, "centre_eV": -4.74, "lower_mark_eV": -7.3, "upper_mark_eV": -1.0}}, "states_at_the_fermi_level_per_eV_per_atom": 0.4, "mean_states_per_eV_per_atom_in_ranges_from_the_fermi_level": {"−1.5 to 0 eV": 0.54, "−0.3 to 0 eV": 0.49, "0 to 0.3 eV": 0.39, "0 to 1.5 eV": 0.45}, "shares_at_the_fermi_level_percent": {"Pt 5d": 53, "Te 5p": 33, "Te 5s": 4, "the rest": 10}, "states_at_the_fermi_level_per_eV_per_atom_of_its_element": {"Pt 5d": 0.35, "Te 5s": 0.044, "Te 5p": 0.33}}, "structure": {"cell": {"a": 11.681, "b": 6.782, "c": 5.287, "beta": 106.84}, "sites": [["Pt", "4e", 0, 0.0989, 0.25], ["Pt", "8f", 0.1149, 0.4211, 0.1064], ["Te", "8f", 0.1521, 0.2005, 0.7079]], "relaxed_in": "r²SCAN", "starting_structure": "a calculated one from the Alexandria database"}, "ground_state": {"method": "r²SCAN", "program": "our DFT code", "energy_above_hull_meV_per_atom": 106, "magnetic_order": "none"}, "notes_on_the_results": {"notes": ["Within 1.5 eV of the Fermi level the density of states, per eV and atom and averaged over about 0.1 eV, is highest (0.86) at the lower end of that range. Within 1.5 eV of the Fermi level it is lowest (0.35) at +0.65 eV.", "The remaining notes are on the crystal's structure and ground state.", "Another structure of this formula, one from Alexandria in space group R32, lies 63 meV per atom below the crystal."]}, "run_times": {"this_property": ["Our DFT code, r²SCAN single point with density of states (10 atoms, 252 k-points, 1,872-point k-mesh for the density of states): 45 s on 16 vCPUs (AMD EPYC)."]}}